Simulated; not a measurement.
{"formula": "Na2FeAtO6", "space_group": "P2_1/c", "property": "effective masses", "method": {"name": "r²SCAN+U without spin–orbit coupling or phonons, as the bare bands' conductivity masses, averaged over each edge's carriers at 300 K", "program": "The DFT code and BoltzTraP2 26.3.1", "known_error": "We have no test on magnets, whose masses depend strongly on the functional and the U."}, "notes": ["A carrier's mass is the harmonic mean over directions.", "The distance to the next band is the least at one k-point, among the states within 0.1 eV of the edge.", "The masses are averaged over magnetic domains.", "Spin–orbit coupling on its heavy atoms can change the masses markedly.", "The moments are held in their order, which a real crystal may have lost at 300 K. Another order, even of nearly the same energy, can halve or double a heavy mass.", "These masses can depend strongly on the U, and with the same U two codes differed by a quarter in one of our tests. Real carriers in such a crystal may hop as small polarons, which are left out.", "The remaining notes are on the crystal's structure and ground state.", "Nearly all the compounds of At from which the hull is built are copies of like elements' compounds, so a missing competing phase is likelier than usual.", "Spin–orbit coupling, left out unless a result names it, is strong in At. In our r²SCAN tests it raised four astatides' formation energies by 0.2 eV per At atom, lowered KAtF₄'s by as much, and narrowed the astatides' gaps by up to 0.9 eV.", "In our tests on oxides, the gap in r²SCAN with a U missed measured ones by 0.5 eV on average, and was about as often too wide as too narrow.", "r²SCAN+U can choose the wrong magnetic order, or give one to a crystal that really has none."], "caution": "Some of these results are doubtful; see the notes after them.", "structure": {"cell": {"a": 5.448, "b": 5.519, "c": 9.468, "beta": 124.92}, "sites": [["Na", "4e", 0.239, 0.0415, 0.7485], ["Fe", "2a", 0, 0, 0], ["At", "2d", 0.5, 0, 0.5], ["O", "4e", 0.1586, 0.2072, 0.4551], ["O", "4e", 0.2504, 0.7052, 0.4538], ["O", "4e", 0.3387, 0.0248, 0.2498]], "relaxed_in": "r²SCAN+U (U = 2.5 eV on Fe)", "starting_structure": "a guess, made by putting other elements into another crystal's structure, with its cell estimated from like compounds, by learned potentials and a fit to DFT's volumes"}, "values": {"electron_mass_mₑ": 0.69, "electron_masses_by_direction_mₑ": {"along b": 0.59, "at 2° from a": 0.65, "at 2° from the normal to the ab plane": 0.89}, "electron_density_of_states_mass_mₑ": 0.71, "effective_density_of_conduction_states_at_300_K_per_cm3": 1.5e+19, "distance_to_the_next_conduction_band_of_its_spin_eV": 0.24, "hole_mass_mₑ": 1.2, "hole_masses_by_direction_mₑ": {"at 4° from the normal to the ab plane": 0.78, "along b": 1.6, "at 4° from a": 1.7}, "hole_density_of_states_mass_mₑ": 2.6, "effective_density_of_valence_states_at_300_K_per_cm3": 1e+20, "distance_to_the_next_valence_band_of_its_spin_eV": 0.1}, "ground_state": {"method": "r²SCAN+U", "program": "dft", "energy_above_hull_meV_per_atom": 66, "magnetic_order": "antiferromagnetic"}, "notes_on_the_results": {"notes": ["The gap of these bands, 0.65 eV, is well under HSE06's, 1.34, but HSE06 can overstate the gaps of such compounds, so either may be the nearer.", "The magnetic cell is twice as large as the crystal's primitive cell. That folds the bands, so the next band can be the same one, brought from another wavevector.", "The remaining notes are on the crystal's structure and ground state.", "The ground state's band edges weren't searched for again with spin–orbit coupling, so its gap with that may be too wide."]}, "run_times": {"this_property": ["r²SCAN+U single point with band energies, 5 runs (40 atoms, 90 k-points, spin-polarised): from 3.6 min (bands at 56 k-points) to 9.3 min (bands at 320 k-points) on 16 vCPUs (Intel Xeon), summing to 32 min.", "BoltzTraP2, band interpolation and Boltzmann transport (40 atoms, 16 bands, 566 irreducible k-points): 7 s on 4 vCPUs (Intel Xeon).", "Together these used 8.5 vCPU-hours."]}}